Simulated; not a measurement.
{"formula": "Tl4CdI6", "space_group": "P4/mnc", "property": "relaxed structure and ground state", "method": {"name": "BEEF-vdW", "program": "VASP 6.6.1", "in_general": "The crystal is relaxed with density functional theory in VASP, a plane-wave PAW code, using BEEF-vdW, a nonlocal van der Waals functional that was trained on molecules, solids and surfaces, with spin. DFT starts from a learned potential's guess (PET-MAD or PET-OMat) where that lies near the starting structure, and from the starting structure too where the guess goes far. A few collinear magnetic orders are tried wherever a moment survives, and the relaxation keeps the starting symmetry unless such an order lowers it. All this is at 0 K, for perfectly ordered crystals, without zero-point energy, spin–orbit coupling or a Hubbard U. VASP gives the energies, forces and stresses, and our own optimiser moves the atoms and the cell, with the stress corrected for the finite cutoff.", "caveats": ["Spin–orbit coupling, which is left out, may narrow this gap. In our tests on 202 insulators with thallium, pooled over methods from PBE and r²SCAN to hybrids and G₀W₀, it took 0.15 eV off the gap in the median, and up to 1.0."]}, "values": {"volume_Å3_per_atom": 43.01, "density_g_per_cm3": 5.94, "formation_energy_eV_per_atom": -0.697, "band_gap_eV": 2.26, "least_direct_gap_eV": 2.26, "magnetic_order": "none"}, "structure": {"cell": {"a": 9.701, "c": 10.054}, "sites": [["Tl", "8g", 0.1607, 0.6607, 0.25], ["Cd", "2a", 0, 0, 0], ["I", "4e", 0, 0, 0.2893], ["I", "8h", 0.1263, 0.3062, 0]], "relaxed_in": "BEEF-vdW", "starting_structure": "a measured one from the Crystallography Open Database", "before_relaxation": {"space_group": "P4/mnc", "cell": {"a": 9.229, "c": 9.605}, "sites": [["Tl", "8g", 0.1466, 0.6466, 0.25], ["Cd", "2a", 0, 0, 0], ["I", "4e", 0, 0, 0.289], ["I", "8h", 0.1411, 0.3157, 0]]}}, "measured": ["Measured at an unlisted temperature: a = 9.229 Å and c = 9.605 Å (Wang et al., Crystal Growth & Design, 2014; COD 4510234). The relaxed volume is 15.7% larger. In the measured cell, the relaxed fractional coordinates put every atom within 0.19 Å of its measured place."], "notes_on_the_results": {"notes": ["Relaxed Tl₄CdI₆: space group P4/mnc, 22 atoms in the primitive cell, 43.01 Å³ per atom, 5.94 g/cm³", "Neighbours: Tl has 6 I (2 at 3.55, 2 at 3.66 and 2 at 3.76 Å) [2 more I at 4.27 Å]. Cd has 6 I (2 at 2.91 and 4 at 3.21 Å) [CdI₆ octahedron, uneven bonds]. I1 has 1 Cd at 2.91 Å and 4 Tl at 3.66 Å. I2 has 1 Cd at 3.21 Å and 4 Tl (2 at 3.55 and 2 at 3.76 Å).", "Formation energy: −0.697 eV per atom, from hcp Tl (space group P6_3/mmc), hcp Cd (space group P6_3/mmc) and solid I₂ (space group Cmce).", "Magnetism: no moments survive from a start with parallel spins.", "Band gap (BEEF-vdW): 2.26 eV, direct, at Γ. Spin–orbit coupling, which is left out, may narrow this gap. In our tests on 202 insulators with thallium, pooled over methods from PBE and r²SCAN to hybrids and G₀W₀, it took 0.15 eV off the gap in the median, and up to 1.0."]}, "run_times": {"this_calculation": ["VASP, BEEF-vdW single point (22 atoms, 8 k-points, spin-polarised, light settings): 2.2 min on 32 vCPUs (AMD EPYC).", "The learned potential PET-OMat, finite-difference Hessian to precondition DFT's relaxation, 2 runs (22 atoms): 11 to 12 s each on 4 vCPUs (Intel Xeon).", "VASP, BEEF-vdW relaxation, 2 runs (22 atoms, 5 steps): 7.1 min (8 k-points) and 12 min (3×3×3 k-mesh) on 32 vCPUs (AMD EPYC).", "VASP, BEEF-vdW single point with band energies (22 atoms, 3×3×3 k-mesh, bands at 33 k-points): 5.8 min on 32 vCPUs (AMD EPYC).", "Together these used 14 vCPU-hours."]}}